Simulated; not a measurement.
{"property": "XPS core-level shifts at a defect", "host": "α-Al₂O₃", "formula": "Al2O3", "space_group": "R-3c", "defect": "Re on a site of Al", "symbol": "Re_Al(+4)", "charge": 4, "series": ["Core-level shifts of the host's atoms around a guest on a site of Al in α-Al₂O₃"], "method": "Every value is calculated by DFT, and not measured, in the plane-wave PAW program VASP 6.6.1. The cell has 190 sites, on a lattice from r²SCAN in our DFT code, with one mean-value k-point, a cutoff of 410 eV and the PAW files Al_GW, O and Re_pv. The start is the lowest state of this charge in an earlier search of many sites, shapes and spins, in r²SCAN and HSE06. Its relaxation is in the meta-GGA r²SCAN, as a closed shell. That state's bonds, charges and core levels are used to choose at most three atoms, within 5.5 Å of the defect. On that structure, r²SCAN, the screened hybrid HSE06 and the GGA PBEsol give each one's binding energy as the difference of two total energies (ΔSCF), without and with a whole core hole. Its electron leaves the cell, the valence electrons relax, and the atoms and the other core electrons are held. The hole has no spin, and there is no spin–orbit coupling. Such an energy holds a constant of the PAW file, so only its shift is given, from a reference in the same supercell. Our own code aligns each cell with the perfect one by its far atoms' core levels, and takes out the potential of a charged defect's images, as Kumagai and Oba's point charges (Phys. Rev. B 89, 195205) in the crystal's calculated static permittivity. Bader charges are from critic2, with the smooth valence density summed in the whole density's basins, so they can differ from all-electron ones. The warm-ups start from neutral atoms' density, which in a charged cell draws a harmless warning from VASP's mixer (BRMIX).", "definitions": "A positive shift is to a higher binding energy. It's that between two peaks of one sample, with one Fermi level, in the limit of few defects. A defect that moves the Fermi level also moves all the peaks together, which isn't counted. A charged defect's own potential is counted, with no screening by free carriers or by a nearby defect of the other sign. The initial-state part is from the Kohn–Sham core level in the ground state, and the screening part is the rest, which is negative where the electrons screen the hole better than at the reference. The final state is the one that an SCF with a closed shell reached, and there are no satellites, widths or intensities. Few atoms lie beside a dilute defect, so a shift doesn't show that its peak could be seen. A small v is a vacancy.", "lab_check": "This method missed its lab check, whose mark was a mean miss of 25%. On 36 shifts of a host's atom with one or two known bonds changed, r²SCAN's mean miss was 0.63 eV, or 56% of the measured shifts' mean size (59% in HSE06 and 52% in PBEsol). Of the 34 that were measured at 0.3 eV or more, it gave 33 the right sign and 1 almost no shift, but it gave the smaller shift of Si–H in silicon the wrong sign. All are lines of O, C, Si, Ge or As, so no metal's line was checked, and none was measured at a lone defect in a bulk crystal. They are of the same bond at a surface, at an interface or in a film, where its strain, screening and charge differ. Our shift was too large in 13 of the 14 where our defect was charged (mostly O–H), and too small in 15 of the 22 where it was neutral. On 6 shifts between two forms of a guest, mostly in heavily doped or implanted samples, r²SCAN's mean miss was 2.55 eV (89%), with every sign right. Most of that miss is from two shifts in SiO₂ between forms of opposite charge, which it made about 2.5 times too large.", "known_error": "In our tests in r²SCAN, a cell about twice as large moved 35 shifts at 16 charged defects by a mean 0.02 eV (1.5% of their mean size) and at most 0.08, and 12 shifts at 6 neutral ones by a mean 0.04 eV (6%) and at most 0.15, at a deep defect in silicon. A cutoff of 600 eV with harder PAW files for the light elements moved 20 shifts by a mean 0.01 eV (0.7%). Like atoms' core levels in the perfect cells differ by up to 0.04 eV, and mostly by under 0.01, so a shift of under 0.1 eV means little. Searching 47 defects again, with three times the random moves, found a state that was over 0.1 eV lower at 5 of their 154 stable charges (3%), all in oxides.", "notes": ["Re's PAW file holds its 5s shell frozen. It wasn't tested, but in our tests on gas molecules such files made Hf's, Ta's and Pt's 4f shifts 20, 16 and 3% larger than all-electron ΔSCF's in PySCF.", "In our tests on a few gas molecules, the frozen core of this PAW file for Al put two Al 2p shifts a mean 0.15 eV (12%) off all-electron ΔSCF's in PySCF."], "lines": [{"line": "Re 4f", "atom": "Re1", "which": "the defect's own Re", "neighbours_in_r²SCAN": "6 O at 1.82 to 1.94 Å", "Bader_charge_in_r²SCAN_e": 2.95, "against": "the line of Re_Al(-2) in the same crystal", "no_value": {"r²SCAN": "With the core hole, the far atoms feel about half of the usual charge or less, by a rough test of ours. So unless a filled defect level is only polarised, the valence band may have given the defect much of an electron, leaving a hole spread over the cell, whose energy this cell can't give."}}, {"line": "O 1s", "atom": "O2", "which": "the O whose bonds the defect changes most, or one of several such, which is on or near a site of its own, 1.8 Å from the nearest part of the defect", "neighbours_in_r²SCAN": "1 Re at 1.82 Å and 3 Al at 1.96 to 2.21 Å", "Bader_charge_in_r²SCAN_e": -1.18, "against": "the line of O in the perfect crystal", "note": "With the hole the lowest empty level lies only 0.17 eV in r²SCAN and 0.15 eV in PBEsol above the highest filled one, at this k-point, and the far atoms feel only part of the charge that they do of a hole in the perfect crystal (51% in r²SCAN, 67% in HSE06 and 50% in PBEsol). So some charge may have fallen towards that hole, or another final state may lie close by, and this shift is less sure.", "shift_eV": {"r²SCAN": 2.76, "HSE06": 3.01, "PBEsol": 2.63}, "agreement_between_methods": "The three methods agree on the sign. They span 0.38 eV, or 14% of their mean size.", "parts_in_r²SCAN_eV": {"initial_state": 4.27, "screening": -1.51}, "alignment_and_images_included_in_r²SCAN_eV": 1.36, "reference_sites_in_r²SCAN": [{"neighbours": "4 Al at 1.86 to 1.97 Å", "Bader_charge_e": -1.67}]}, {"line": "Al 2p", "atom": "Al8", "which": "the Al whose bonds the defect changes most, or one of several such, which is on or near a site of its own, 2.9 Å from the nearest part of the defect", "neighbours_in_r²SCAN": "6 O at 1.76 to 2.20 Å", "Bader_charge_in_r²SCAN_e": 2.5, "against": "the line of Al in the perfect crystal", "note": "With the hole the far atoms feel only part of the charge that they do of a hole in the perfect crystal (73% in PBEsol). So some charge may have fallen towards that hole, or another final state may lie close by, and this shift is less sure.", "shift_eV": {"r²SCAN": 2.05, "HSE06": 2.11, "PBEsol": 1.99}, "agreement_between_methods": "The three methods agree on the sign. They span 0.12 eV, or 6% of their mean size.", "parts_in_r²SCAN_eV": {"initial_state": 2.09, "screening": -0.04}, "alignment_and_images_included_in_r²SCAN_eV": 1.32, "reference_sites_in_r²SCAN": [{"neighbours": "6 O at 1.86 to 1.97 Å", "Bader_charge_e": 2.51}]}], "structure_in_r²SCAN": {"shape": "One Re lies on a 6-fold site of Al, with 6 O at 1.82 to 1.94 Å.", "largest_force_eV_per_Å": 0.02, "triplet_above_the_closed_shell_at_this_structure_and_k_point_eV": 1.64, "nearest_and_most_shifted_atoms": {"columns": "atom, x, y and z (Å from the defect's middle), Bader charge (e), and initial-state shift (eV; Al 2p, O 1s and Re 4f) from its own site in the perfect crystal, or for one of the defect's own atoms from its reference", "rows": ["Re1 0.000 0.000 0.000 +2.95 +12.98", "O2 0.780 1.362 0.923 -1.18 +4.27", "O3 0.789 -1.358 0.922 -1.18 +4.27", "O4 -1.570 -0.006 0.923 -1.18 +4.27", "O5 1.487 -0.041 -1.241 -1.37 +3.44", "O6 -0.708 1.309 -1.241 -1.37 +3.44", "O7 -0.779 -1.266 -1.242 -1.37 +3.44", "Al8 0.000 0.000 -2.856 +2.50 +2.09", "Al9 2.548 -1.452 -0.421 +2.50 +1.78", "Al10 -2.531 -1.480 -0.421 +2.50 +1.78", "Al11 -0.016 2.933 -0.421 +2.50 +1.78", "O12 3.082 -0.150 0.914 -1.66 +1.66", "O13 -1.671 -2.594 0.915 -1.66 +1.66", "O14 -1.411 2.745 0.915 -1.66 +1.66", "Al15 2.503 1.357 1.853 +2.51 +1.52", "Al16 -2.426 1.490 1.853 +2.51 +1.51"]}, "references": {"Re_Al(-2)": "One Re lies on a 6-fold site of Al, with 6 O at 2.16 Å and 4 Al at 2.49 to 2.66 Å."}, "primitive_cell_Å": ["-4.7596 0.0000 0.0000", "2.3798 -4.1219 0.0000", "-2.3798 1.3740 4.3321"], "supercell_matrix": [[-2, -3, -1], [0, 2, -1], [3, 0, -1]], "nearest_image_Å": 12.7}, "run_times": ["r²SCAN relaxation in VASP, with core levels and a triplet's single point, 2 runs (190 atoms): 829 to 1,412 s each on 16 vCPUs (AMD EPYC).", "r²SCAN relaxation of the perfect cell in VASP, with core levels and Bader charges (190 atoms): 284 s on 16 vCPUs (AMD EPYC).", "r²SCAN single point in VASP, and its Bader charges in critic2, 3 runs (190 atoms): 226 to 1,624 s each on 16 vCPUs (AMD EPYC).", "r²SCAN single points without a core hole and with each, in VASP, from a semilocal warm-up, 4 runs (190 atoms): 305 to 2,092 s each on 16 vCPUs (AMD EPYC).", "HSE06 single point without a core hole, in VASP, from a semilocal warm-up, 2 runs (190 atoms): 979 to 1,554 s each on 16 vCPUs (AMD EPYC, Intel Xeon).", "HSE06 single point with a core hole, in VASP, from a semilocal warm-up, 4 runs (190 atoms): 933 to 1,404 s each on 16 vCPUs (AMD EPYC, Intel Xeon).", "PBEsol single points without a core hole and with each, in VASP, from a semilocal warm-up, 3 runs (190 atoms): 177 to 998 s each on 16 vCPUs (AMD EPYC).", "PBEsol single point without a core hole, in VASP, from a semilocal warm-up (190 atoms): 63 s on 16 vCPUs (Intel Xeon)."]}